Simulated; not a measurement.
{"step": "Si–H + H on an anion → bare Si + H₂, in a cell of charge +1", "site": "a dangling bond on Si, backed by three C", "place": "0.9 Å into the 4H-SiC from interface 1, the Si face, (0001), of 4H-SiC under Al₂O₃", "stack": "Al₂O₃ on 4H-SiC(0001)", "series": ["H that takes the H off one passivated site (at H151, a dangling bond on Si, backed by three C) in a stack of Al₂O₃ on 4H-SiC(0001), by that H", "the step X–H + H on an anion → bare X + H₂, in a cell of charge +1 (X is the site's own atom), at the dangling bonds in a stack of Al₂O₃ on 4H-SiC(0001)"], "model": "The clean cell has 285 atoms and is 11.1 × 11.1 Å in the plane. It repeats 12 Å of 4H-SiC and 12 Å of amorphous Al₂O₃, with no vacuum. The cell is a periodic stack of 12 Å of 4H-SiC(0001), at its own r²SCAN lattice in the plane, and 12 Å of amorphous Al₂O₃, of about 3.1 g/cm³. The channel's two faces have 13 Si–O, 7 C–Al, 6 C–O, 2 C–H and 2 Si–H bonds. The film has just enough oxygen to close every shell. The learned potentials NEP89 and PET-MAD melted the film and cooled it over about 90 ps, with restraints that kept the faces' chosen bonds, the layers and a small dipole, and kept it from crystallising. It was chosen from several such quenches for a clean gap and a weak field in the channel, in r²SCAN. r²SCAN made and undid 12 defects in it, to let it settle, and relaxed its atoms and its period. A real interface has many local structures, and this is only one model. The disorder of so small a cell leaves a built-in field of about 0.9 V/nm in the film, in HSE06, which shifts its levels with depth.", "method": "Plane-wave PAW DFT in our DFT code, with waves that fade out about a cutoff of 510 eV and end at 561, the one k-point (¼, ¼, ¼) and 0.01 eV of Gaussian smearing. A model of springs sketched routes for this step, with its possible partners and the sides from which they meet. A learned potential followed those, and proposed 4 routes. The meta-GGA r²SCAN took a single point at each one's top, and relaxed the ends of the lowest 3, with all atoms free in a fixed lattice. It ran a climbing-image nudged elastic band of five inner images on 1 of them. The screened hybrid HSE06 then relaxed that route's ends and band again. The values in the double range-separated hybrid HISS are single points on HSE06's structures. A charge's periodic images are removed by this study's own solution of Komsa and Pasquarello's model for layered dielectrics. A band edge is the bulk's in the same functional, lined up by the potential in its layer. Every functional's start, top and end were solved with a search for lower electronic states. This is one step at one site of one model, and another mechanism can be lower. The energies have no vibrations, tunnelling or temperature.", "known_errors": "Against 10 measured activation energies of H₂'s reaction with dangling bonds and of the H's loss, with zero-point terms, HSE06 was 0.35 eV off on average (16% of their size). That missed our marks, but beat predicting no change between like cases. The others' mean misses were: HISS 0.36 eV (17%), r²SCAN 0.39 eV (18%). At the Si and Ge of a channel, its barriers counted from H₂ in the gas were on average 0.33 eV too low (21%), and its energies to free an H atom 0.48 eV too high (18%). Some of the measured barriers count from H₂ dissolved in the oxide, which could move that first error by 0.1 eV (6%) either way. Those are all in Si, SiGe, SiC or SiO₂, and no other material's, passivant's or step's energy was checked. This stack's HSE06 barrier for holes from 4H-SiC into amorphous Al₂O₃, at its (0001) face, is 0.25 eV (14%) under one laboratory's measurement. This stack's HSE06 barrier for electrons from 4H-SiC into amorphous Al₂O₃, at its (0001) face, is 0.89 eV (57%) under one laboratory's measurement. In 162 cases drawn at random, a wider search from another seed found a top over 0.1 eV lower in r²SCAN for 11, by up to 1.05 eV (65% of its barrier). In 124 cases, VASP's r²SCAN barrier on the same structures differed by 0.01 eV on average (0.9%). A site alone was relaxed once from the clean stack's structure, with no search for lower forms. ", "notes": ["In HSE06 and r²SCAN the end reacted as it relaxed, so it was relaxed again with Si136–H286 and O213–H287 held apart, at about a learned potential's distance. It is no minimum, and energies that count from it depend on that distance.", "In HSE06 and r²SCAN the end's H₂ is stretched, so it is bound to the site and not free.", "In HSE06 and r²SCAN the program warned that the band's barrier is doubtful.", "In HSE06 and r²SCAN no point of the path is higher than its end, which stands for the top.", "The two paths differ in whether O161–Al201 changes, so some of the functionals' spread may come from that."], "conventions": "The reaction energy is the end's less the start's. Each is this route's own local minimum, with the reactants or the products side by side, and their lowest form can lie well under it. Atoms keep their numbers in the clean stack, but for added ones and the site's own H, which follow those, and z runs across the layers. Each near atom is given in one periodic image, so a bond may cross the cell's edge. An IAO charge is an atom's charge in our DFT code's intrinsic atomic orbitals. This thin cell's gap is wider than the bulk's, so it can hold a carrier on atoms that it would leave in a thick layer.", "bonds_in_HSE06": {"broken": ["Si136–H286", "O161–Al201", "O213–H287"], "formed": ["Al201–O213", "H286–H287"]}, "barrier_eV": {"HSE06": 1.27, "HISS": 1.3, "r²SCAN": 1.18}, "reverse_barrier_eV": {"HSE06": 0.0, "HISS": 0.0, "r²SCAN": 0.0}, "reaction_energy_eV": {"HSE06": 1.27, "HISS": 1.3, "r²SCAN": 1.18}, "eV over the neutral dangling bond alone, H₂ in the gas and a hole at the valence edge of 4H-SiC": {"start": {"HSE06": -2.75, "HISS": -3.14, "r²SCAN": -2.18}, "top": {"HSE06": -1.48, "HISS": -1.83, "r²SCAN": -1.01}, "end": {"HSE06": -1.48, "HISS": -1.83, "r²SCAN": -1.01}}, "agreement_of_the_functionals": {"spread_of_the_barrier": "0.12 eV, or 9% of HSE06's barrier", "all_give_the_reaction_energy_one_sign": true}, "paths": {"HSE06": {"distance_along_it_angstrom": [0.0, 0.34, 0.69, 1.07, 1.41, 1.82, 2.15], "uncorrected_energy_eV": [0.0, 0.03, 0.12, 0.29, 0.67, 1.25, 1.28], "lengths_angstrom": {"Si136–H286": [1.48, 1.48, 1.49, 1.49, 1.54, 1.7, 1.85], "O161–Al201": [1.85, 1.88, 1.93, 1.98, 2.12, 2.23, 2.29], "Al201–O213": [2.39, 2.31, 2.25, 2.22, 2.11, 1.94, 1.88], "O213–H287": [1.0, 0.99, 0.98, 0.99, 1.09, 1.57, 1.92], "H286–H287": [1.95, 1.83, 1.59, 1.37, 1.13, 0.84, 0.78]}}, "r²SCAN": {"distance_along_it_angstrom": [0.0, 0.32, 0.65, 1.04, 1.37, 1.73, 2.09], "uncorrected_energy_eV": [0.0, 0.03, 0.11, 0.27, 0.62, 1.12, 1.19], "lengths_angstrom": {"Si136–H286": [1.48, 1.48, 1.48, 1.49, 1.54, 1.69, 1.85], "Al201–O213": [2.37, 2.3, 2.23, 2.21, 2.12, 1.97, 1.89], "O213–H287": [1.0, 0.99, 0.98, 1.0, 1.11, 1.53, 1.92], "H286–H287": [1.95, 1.83, 1.58, 1.37, 1.12, 0.87, 0.79]}}}, "hydrogen's_vibrations_in_r²SCAN": {"moving_atoms_with_all_others_held": ["H286", "H287"], "harmonic_modes_per_cm": {"start": [798, 856, 954, 1228, 2252, 2884], "top": [369, 417, 649, 792, 1006, 3718], "end": [369, 417, 649, 792, 1006, 3718]}, "zero_point_energy_to_add_eV": {"barrier": {"H": -0.125, "D": -0.089}, "reverse_barrier": {"H": 0.0, "D": 0.0}, "reaction_energy": {"H": -0.125, "D": -0.089}}}, "electrons_in_HSE06": {"gap of 4H-SiC, eV": 3.13, "start": {"iao_charges": {"H286": -0.15, "H287": 0.38, "Si136": 0.94, "O213": -0.78}}, "top": {"iao_charges": {"H286": 0.06, "H287": 0.12, "Si136": 1.14, "O213": -0.9}}, "end": {"iao_charges": {"H286": 0.06, "H287": 0.12, "Si136": 1.14, "O213": -0.9}}}, "ends_in_HSE06": {"start": [{"atom": "H286", "bonds_angstrom": {"Si136": 1.477}}, {"atom": "H287", "bonds_angstrom": {"O213": 0.996}}, {"atom": "Si136", "bonds_angstrom": {"H286": 1.477, "C121": 1.866, "C122": 1.873, "C133": 1.879}, "bond_angles_degrees": [105.0, 105.1, 110.3, 110.8, 111.9, 113.3]}, {"atom": "O213", "bonds_angstrom": {"H287": 0.996, "Al200": 1.8, "Al264": 1.883}, "bond_angles_degrees": [105.9, 114.2, 126.0]}], "end": [{"atom": "H286", "bonds_angstrom": {"H287": 0.785}}, {"atom": "H287", "bonds_angstrom": {"H286": 0.785}}, {"atom": "Si136", "bonds_angstrom": {"C133": 1.82, "C121": 1.822, "C122": 1.826}, "bond_angles_degrees": [116.6, 117.9, 118.4]}, {"atom": "O213", "bonds_angstrom": {"Al200": 1.771, "Al264": 1.8, "Al201": 1.876}, "bond_angles_degrees": [115.2, 117.8, 124.2]}]}, "near_atoms_in_HSE06_angstrom": {"start": {"H287": [-0.72, 1.05, 0.68], "H286": [0.17, -0.44, -0.21], "O213": [-0.95, 0.53, 1.5], "Si136": [0.13, -0.37, -1.68], "Al264": [-1.9, -1.06, 1.16], "Al200": [0.45, 0.72, 2.61], "C133": [-1.18, 0.86, -2.24], "O163": [-0.93, 2.44, -0.03], "O191": [-0.54, -2.03, 1.85], "O226": [1.72, -0.44, 2.41], "C122": [1.86, 0.17, -2.19], "C121": [-0.3, -2.1, -2.24], "O160": [-2.99, 0.3, 0.03], "Al201": [-2.34, 2.43, 1.03], "O165": [-1.95, -2.47, -0.01], "Si148": [-0.76, 2.59, -1.64], "O152": [3.3, -0.93, 0.1], "O189": [0.91, 2.47, 2.42], "O232": [-0.54, 0.29, 4.06], "O285": [-3.46, -1.02, 2.09], "O181": [-1.7, 3.27, 2.46], "Si118": [-1.16, 0.88, -4.12], "Si107": [1.85, 0.16, -4.1], "O202": [-3.72, 1.76, 2.03], "Si106": [-0.3, -2.08, -4.12], "C91": [0.13, -0.34, -4.72], "O161": [-3.42, 3.6, 0.1]}, "top, those over 0.1 Å from the start": {"H287": [0.0, 0.0, 0.0], "H286": [0.59, -0.49, -0.14], "O213": [-1.09, 0.47, 1.51], "Si136": [0.13, -0.32, -1.93], "Al264": [-1.92, -1.1, 1.25], "Al200": [0.34, 0.69, 2.53], "O163": [-0.87, 2.53, -0.03], "O226": [1.64, -0.45, 2.32], "Al201": [-2.11, 1.99, 1.1], "O181": [-1.68, 3.06, 2.51], "O202": [-3.71, 1.65, 2.05]}, "end, those over 0.1 Å from the start": {"H287": [0.0, 0.0, 0.0], "H286": [0.59, -0.49, -0.14], "O213": [-1.09, 0.47, 1.51], "Si136": [0.13, -0.32, -1.93], "Al264": [-1.92, -1.1, 1.25], "Al200": [0.34, 0.69, 2.53], "O163": [-0.87, 2.53, -0.03], "O226": [1.64, -0.45, 2.32], "Al201": [-2.11, 1.99, 1.1], "O181": [-1.68, 3.06, 2.51], "O202": [-3.71, 1.65, 2.05]}}, "run_times": ["r²SCAN relaxation in our DFT code (285 atoms): 49 s on 16 vCPUs (AMD EPYC).", "r²SCAN single point with a search for lower states in our DFT code, 4 runs (284 to 286 atoms): 80 to 255 s each on 16 vCPUs (AMD EPYC, Intel Xeon).", "sketches of the reaction's routes from a model of springs: 3 s on 2 vCPUs (AMD EPYC).", "searches for saddles and their ends with a learned potential, and not DFT (286 atoms): 22 s on one shared H100.", "r²SCAN single point in our DFT code, 4 runs (286 atoms): 27 to 45 s each on 16 vCPUs (AMD EPYC, Intel Xeon).", "r²SCAN relaxation of a reaction's end in our DFT code, 8 runs (284 to 286 atoms): 76 to 324 s each on 16 vCPUs (AMD EPYC, Intel Xeon).", "r²SCAN elastic band in our DFT code (286 atoms): 233 s on 16 vCPUs (AMD EPYC).", "HSE06 relaxation in our DFT code (285 atoms): 221 s on 16 vCPUs (AMD EPYC).", "HSE06 single point with a search for lower states in our DFT code, 2 runs (284 to 285 atoms): 30 to 33 s each on one H200.", "HSE06 relaxation of a reaction's end in our DFT code, 3 runs (286 atoms): 154 to 771 s each on 16 vCPUs (AMD EPYC, Intel Xeon).", "HSE06 elastic band in our DFT code (286 atoms): 674 s on 32 vCPUs (AMD EPYC).", "HSE06 single point with a search for lower states in our DFT code, 2 runs (286 atoms): 679 to 1,352 s each on 32 vCPUs (AMD EPYC, Intel Xeon).", "HSE06 relaxation of a reaction's end in our DFT code (284 atoms): 17 s on one H200.", "HISS single point with a search for lower states in our DFT code, 2 runs (286 atoms): 904 to 957 s each on 32 vCPUs (Intel Xeon).", "HISS single point with a search for lower states in our DFT code, 2 runs (284 to 285 atoms): 42 to 75 s each on one H200.", "r²SCAN displacements of hydrogen in our DFT code, 2 runs (286 atoms): 177 to 188 s each on 16 vCPUs (AMD EPYC)."]}